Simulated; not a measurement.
{"material": "amorphous Ge₄₉Se₂₉Te₁₇S₅", "family": "selector and phase-change alloys", "design": {"base": "Ge", "second": "S", "second_percent": 5, "third": "Te", "third_percent": 17, "fourth": "Se", "fourth_percent": 29}, "nominal_atomic_percent": {"Ge": 49.0, "S": 5.0, "Se": 29.0, "Te": 17.0}, "method": "One cell of this glass, which learned potentials quenched from the melt and DFT then relaxed. One cell's values scatter about the glass's. The melts were cooled under a load, which was chosen to bring six trial glasses near their measured densities. So fast a quench leaves more disorder than a real glass has, and the composition may really crystallise or unmix. VASP then calculated the cells in r²SCAN+rVV10 at one k-point, without spin. A cell counts as relaxed if no force is over 0.15 eV/Å. A learned potential proposes how the ions follow a strain or a field, and directions in which it slides are pinned. That can leave one cell's modulus a fifth too high. The moduli are Voigt's averages, an upper bound. Neighbours are counted within 0.4 Å of the sum of their covalent radii but not across four-membered rings, and their means are over the atoms. The mean bond length averages each kind of bond's median. The formation energy is from the elements' crystals and molecules, whose runs had their own cutoff and k-meshes, with no correction. The electrons' responses are plain r²SCAN's. The spectrum is of independent electrons on a finer mesh, with the empty bands raised by HSE06's shift. Tauc's line is fitted where α is 100,000 to 400,000 per cm. The index is at 1550 nm, from that spectrum alone. The index leaves out the defects' absorption, below the Tauc gap or under 0.25 eV in r²SCAN. A nearly gapless cell's index can be a fifth from the others'.", "check_against_measurements": {"summary": "Against measurements on chalcogenide films and glasses, this method's mean error, and its root-mean-square error in a change, were: density 3% low and 4% (32 cases, and 1 with no value); Young's modulus 14% low and 20% (32 cases); index 7% high and 11% (18 cases); dielectric constant κ 4% high and 24% (8 cases, and 2 with no value); Tauc gap 22% low and 29% (27 cases). Over amorphous materials of all sorts, they were 1% high and 2% for 50 bond lengths, and 1% high and 13% for 53 coordination numbers. Between like materials the Tauc gap did no better than predicting no change. There were too few cases to judge dielectric constant κ. No formation energy or thermal conductivity was compared.", "properties": {"density": {"bar": "met", "least_change_taken_as_resolved": "10%"}, "Young's modulus": {"bar": "missed, with an error in a change of 20%, against a bar of 13% and 44% for predicting no change", "least_change_taken_as_resolved": "22%"}, "refractive index": {"bar": "missed, with an error in a change of 11%, against a bar of 3.5% and 22% for predicting no change", "least_change_taken_as_resolved": "13%"}, "mean bond length": {"bar": "missed, with an error in a change of 2.7% among films, against a bar of 2% and 22% for predicting no change", "least_change_taken_as_resolved": "4%"}, "mean coordination number": {"bar": "missed, with an error in a change of 13% (15% among films), against a bar of 10% and 69% for predicting no change", "least_change_taken_as_resolved": "17%"}}, "failed": {"Tauc gap, between like materials": "an error in a change of 29%, against a bar of 9% and 24% for predicting no change"}}, "atoms_in_the_cell": {"Ge": 49, "S": 5, "Se": 29, "Te": 17}, "density_g_per_cm3": 4.977, "youngs_modulus_gpa": 29.365, "mean_coordination": 3.02, "mean_bond_length_angstrom": 2.569, "formation_energy_ev_per_atom": -0.062, "bulk_modulus_gpa": 22.197, "shear_modulus_gpa": 11.475, "failures": [], "structure_from_the_learned_potential": {"cubic_cell_side_angstrom": 13.926, "positions_angstrom": {"Ge": [[10.593, 12.643, 4.472], [13.81, 10.912, 9.09], [13.529, 13.659, 11.874], [11.602, 2.048, 6.821], [9.722, 1.38, 8.844], [1.75, 5.605, 5.749], [11.367, 1.045, 4.489], [3.651, 11.177, 8.36], [12.976, 5.393, 11.662], [11.53, 4.14, 3.018], [4.153, 2.324, 1.724], [11.987, 7.439, 9.878], [1.531, 6.071, 8.388], [4.1, 6.934, 10.805], [4.574, 11.512, 0.743], [13.617, 0.738, 7.88], [6.736, 9.942, 10.719], [7.352, 5.112, 7.583], [7.634, 2.773, 4.698], [10.502, 5.098, 13.028], [6.896, 12.802, 7.973], [13.917, 3.266, 12.799], [2.135, 1.009, 0.918], [13.574, 0.944, 1.647], [5.399, 5.352, 4.836], [0.82, 8.677, 7.958], [6.575, 8.021, 0.482], [8.355, 11.532, 4.884], [13.881, 12.176, 1.541], [3.584, 10.63, 3.053], [7.771, 9.085, 7.238], [0.019, 4.118, 8.425], [2.094, 13.685, 11.382], [1.277, 7.77, 2.125], [6.941, 12.252, 11.871], [11.93, 9.648, 5.374], [8.744, 6.241, 4.263], [0.26, 12.452, 4.981], [4.041, 0.2, 5.181], [3.255, 6.347, 1.707], [0.491, 7.304, 4.398], [8.439, 12.676, 1.094], [7.676, 2.519, 11.535], [8.014, 7.739, 10.994], [8.766, 9.24, 1.265], [11.498, 7.705, 1.723], [6.656, 5.584, 13.487], [0.057, 9.782, 12.286], [4.878, 3.865, 13.756]], "S": [[2.001, 2.123, 12.785], [1.757, 9.928, 1.653], [10.392, 5.548, 1.453], [7.04, 6.843, 5.779], [6.484, 5.979, 11.2]], "Se": [[12.218, 1.556, 12.674], [6.096, 13.289, 0.056], [13.786, 1.021, 4.129], [1.207, 2.14, 9.099], [7.385, 10.97, 2.634], [5.703, 3.451, 6.268], [1.715, 11.08, 10.753], [8.917, 10.89, 13.325], [13.638, 7.103, 0.521], [2.537, 12.762, 13.733], [11.83, 12.083, 6.434], [9.405, 9.309, 5.221], [1.4, 13.134, 7.083], [7.002, 4.695, 3.095], [9.699, 7.432, 12.668], [5.161, 7.645, 2.372], [8.008, 0.764, 7.102], [3.071, 5.43, 13.441], [11.996, 4.243, 9.724], [13.179, 3.814, 6.209], [12.702, 11.84, 13.28], [8.328, 3.764, 13.556], [12.049, 7.138, 4.105], [12.562, 7.74, 7.467], [12.08, 9.837, 10.614], [0.791, 6.919, 10.644], [2.634, 12.93, 3.495], [10.285, 2.03, 2.612], [8.675, 3.528, 9.656]], "Te": [[13.833, 3.654, 1.51], [11.644, 11.033, 2.653], [8.709, 11.163, 8.857], [5.335, 11.772, 6.09], [1.247, 9.618, 5.447], [3.772, 4.969, 9.046], [3.72, 7.34, 5.413], [12.264, 13.137, 9.65], [5.086, 2.427, 11.594], [4.795, 9.439, 12.933], [9.592, 4.409, 6.161], [9.221, 7.284, 8.75], [8.894, 0.228, 11.58], [5.877, 0.948, 3.141], [3.18, 4.19, 3.353], [5.008, 13.187, 9.744], [5.115, 8.83, 8.878]]}}, "structure_relaxed_by_dft": {"cubic_cell_side_angstrom": 13.974, "positions_angstrom": {"Ge": [[10.774, 12.67, 4.517], [13.971, 10.969, 9.308], [13.728, 13.75, 11.979], [11.601, 1.974, 6.938], [9.694, 1.142, 9.188], [1.737, 5.701, 5.789], [11.56, 1.05, 4.533], [3.702, 10.999, 8.307], [12.951, 5.432, 11.787], [11.514, 4.098, 2.973], [4.475, 2.509, 1.729], [12.143, 7.556, 10.047], [1.426, 6.145, 8.378], [4.285, 7.118, 10.721], [4.577, 11.79, 0.842], [13.793, 0.731, 7.789], [7.127, 9.79, 10.496], [7.211, 4.989, 7.632], [7.01, 2.778, 4.731], [10.43, 4.98, 13.106], [7.011, 12.554, 8.052], [13.909, 3.317, 12.836], [2.283, 1.352, 0.927], [13.809, 1.099, 1.704], [5.065, 5.421, 4.655], [0.8, 8.88, 7.933], [6.428, 8.115, 0.325], [8.482, 11.591, 4.92], [0.102, 12.207, 1.806], [3.752, 10.804, 3.092], [7.957, 8.769, 7.061], [13.916, 4.16, 8.464], [2.253, 13.826, 11.471], [1.081, 8.003, 2.078], [6.733, 11.837, 12.106], [12.019, 9.769, 5.397], [8.621, 5.993, 4.282], [0.771, 12.798, 4.733], [4.688, 13.922, 5.518], [3.051, 6.551, 1.513], [0.413, 7.314, 4.361], [8.478, 12.726, 1.136], [7.567, 2.482, 11.611], [8.195, 7.533, 10.743], [8.575, 9.199, 1.307], [11.218, 7.775, 1.913], [6.487, 5.652, 13.36], [0.364, 9.91, 12.541], [4.63, 4.025, 13.656]], "S": [[1.962, 2.286, 12.755], [1.733, 10.195, 1.814], [10.313, 5.522, 1.442], [6.926, 6.705, 5.751], [6.49, 5.954, 11.042]], "Se": [[12.28, 1.563, 12.642], [6.188, 13.478, 0.222], [0.088, 1.255, 4.198], [1.252, 2.211, 9.024], [7.378, 11.024, 2.699], [5.144, 3.412, 6.116], [1.921, 11.211, 10.816], [8.901, 10.806, 13.437], [13.313, 7.815, 0.492], [2.588, 13.025, 13.895], [11.817, 11.982, 6.559], [9.496, 9.282, 5.119], [1.601, 13.229, 7.045], [6.845, 4.539, 3.02], [9.641, 7.313, 12.62], [5.014, 7.725, 2.257], [8.031, 0.557, 7.332], [2.947, 5.761, 13.247], [12.016, 4.276, 9.848], [12.869, 3.98, 6.326], [13.01, 11.912, 13.488], [8.134, 3.783, 13.619], [12.022, 7.112, 4.171], [12.495, 8.115, 7.596], [12.369, 9.913, 10.918], [0.674, 6.971, 10.632], [3.078, 13.214, 3.658], [10.498, 1.875, 2.54], [8.685, 3.406, 9.751]], "Te": [[13.849, 3.862, 1.479], [11.786, 11.004, 2.686], [8.936, 10.896, 8.791], [5.582, 11.348, 6.137], [1.018, 9.729, 5.4], [3.698, 5.075, 9.049], [3.555, 7.579, 5.427], [12.488, 13.192, 9.693], [4.979, 2.467, 11.542], [4.763, 9.864, 12.923], [9.127, 3.779, 5.969], [9.315, 6.795, 8.441], [8.736, 0.182, 11.75], [6.734, 0.406, 3.736], [3.009, 4.376, 3.102], [5.014, 12.938, 9.692], [5.385, 8.739, 8.742]]}}, "run_times": ["melt and quench on a learned NEP in LAMMPS, and an anneal on PET-MAD-S 1.6, 6 runs (100 atoms): 1,076 to 2,203 s each on 4 vCPUs (AMD EPYC).", "r²SCAN+rVV10 relaxation in VASP, 6 runs (100 atoms): 280 to 1,771 s each on 16 vCPUs (AMD EPYC, Intel Xeon).", "r²SCAN response to a field in VASP, with no result, 2 runs: 105 to 7,357 s each on 16 vCPUs (AMD EPYC).", "r²SCAN+rVV10 elastic constants in VASP, 6 runs (100 atoms): 533 to 978 s each on 16 vCPUs (AMD EPYC, Intel Xeon).", "HSE06 levels in VASP, 4 runs (100 atoms): 182 to 233 s each on 16 vCPUs (AMD EPYC, Intel Xeon).", "r²SCAN optical spectrum in VASP, 4 runs (100 atoms): 315 to 833 s each on 16 vCPUs (AMD EPYC, Intel Xeon).", "r²SCAN response to a field in VASP, 2 runs (100 atoms): 2,011 to 2,682 s each on 16 vCPUs (AMD EPYC).", "r²SCAN+rVV10 force constants in VASP, 2 runs (100 atoms): 582 to 857 s each on 16 vCPUs (AMD EPYC, Intel Xeon)."]}